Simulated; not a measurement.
{"material": "amorphous SiO₂/largely crystalline HfO₂ with an oxide layer of 75% Mo and 25% Tc", "family": "dipole layers between amorphous silica and largely crystalline hafnia", "design": {"dopant": "Tc", "codopant": "Mo", "share": 75}, "added_cations_1e14_per_cm2": {"Mo": 5.44, "Tc": 1.81}, "method": "Learned potentials made this structure. NEP89 quenched the two films, and PET-MAD relaxed them, and then, with every mass set to 25 u, melted the middle of the stack at 5000 K, held it at 3200 K for 4.5 ps, cooled it to 1400 K in 9 ps and then to 100 K, and relaxed it. r²SCAN at 500 eV (PAW, Γ point, dipole correction) then relaxed it for up to 12 steps, towards 0.12 eV/Å. Atoms tagged 0 stayed where the potentials put them, and those tagged 2 moved as one body. The undoped stacks' and crystalline oxides' values were calculated beforehand in the DFT code, with the same PAW files. A threshold shift is the vacuum step of a blank, which is the same stack with a layer of HfO₂, less this stack's. In trials with Tc alone, no chain of bonds joined the silica to the hafnia in 8 of 11 cells. The shift of such a cell is that of two separate faces with the oxide between them, and not of a bonded gate stack.", "check_against_measurements": "This method missed its check: for six elements, differences between mean shifts were 0.32 V off, where 0.25 was allowed and predicting no change gives 0.44. That supports a large change's direction, and not its size. The other quantities are unchecked. No measured shift was compared for Mo. No measured shift was compared for Tc.", "limits": "There is no silicon channel, gate metal or fixed charge, and the layer was put at the interface by hand. The potentials have no explicit long-range electrostatics. PET-MAD's energies favour large dipoles more than r²SCAN's do, so it probably exaggerates differences between layers. The slab's free faces can set its gap. The melt's height is fixed by an assumed volume for each oxide, which the added thickness mostly repeats.", "note": "This is one small glass. Its step scatters from glass to glass by 0.6 to 1.2 V, depending on the layer, so only the mean of many is a prediction. A state's shares are as the DFT code divides it among the atoms, and another division would give other shares.", "zero_of_the_shifts": "The blank only adds HfO₂ to HfO₂, which should shift nothing, yet its vacuum step lies 0.26 ± 0.05 V from that of the stack with no layer, for an unknown cause. So the zero of these shifts is unsure by about that much, and those from the blank were mostly more negative than the measured ones.", "r2SCAN": {"vacuum_step_hafnia_less_silica_eV": -1.394, "slab_gap_eV": 2.338, "highest_filled_state_shares": {"Si": 0.0, "O": 0.95, "Hf": 0.05, "Mo": 0.0, "Tc": 0.0}, "lowest_empty_state_shares": {"Si": 0.0, "O": 0.47, "Hf": 0.01, "Mo": 0.13, "Tc": 0.39}, "threshold_shift_V": -0.385, "largest_force_left_eV_per_angstrom": 0.283, "dopants": {"Mo": {"effective_coordination_number": 3.74, "oxygen_bond_angstrom": 1.771, "share_of_its_oxygens_on_Si": 0.05, "share_of_its_oxygens_on_Hf": 0.38}, "Tc": {"effective_coordination_number": 3.85, "oxygen_bond_angstrom": 1.708, "share_of_its_oxygens_on_Si": 0.12, "share_of_its_oxygens_on_Hf": 0.25}}, "Si_O_Si_bridges": 47, "oxygens_on_one_Si": 2, "O_O_bonds": 0}, "structure_from_the_learned_potentials": {"cell_angstrom": [10.5, 10.5, 31.0], "elements": "Si O O Si O O O O O O O O O O Si O O O O Si O Si O Si O O O Si O O Si O Si Si O O O O O Si O O Si Si Si Si Si O O O O O O Si Si O O O Si Si Si Si O O O O O O Si Si O O O O O Hf O O Hf Hf O O O Hf Hf O Hf O Hf O O Hf O O O O O O O O O O Hf Hf O Hf O Hf Hf Hf O O Hf O O O O O O O O Hf O O O O O O Hf O O Hf O Hf Hf O Hf O Hf Hf Hf O O O O O O O Mo O O Mo Tc O O O Tc O Mo O O O O O Mo O Mo O O Mo O O O O O O O", "tags": "011000001100101101111111010100100110011011101011111001101100001100000110122221121212221222111222221221211121111121112211121121211222111122212122111111111111111111111111111111111", "positions_angstrom": [[5.218, 5.362, 7.844], [1.464, 6.225, 11.501], [8.083, 3.971, 9.246], [4.324, 3.213, 5.955], [1.137, 1.319, 5.771], [6.629, 0.207, 5.973], [0.399, 10.289, 7.925], [4.559, 6.758, 7.285], [1.574, 4.362, 9.701], [2.909, 1.32, 12.166], [2.836, 3.386, 5.313], [2.194, 7.564, 6.501], [0.752, 8.271, 9.907], [7.838, 1.337, 8.091], [1.101, 2.951, 9.053], [9.83, 5.972, 9.985], [4.456, 1.588, 6.084], [8.805, 9.08, 9.269], [7.681, 6.663, 8.894], [9.058, 1.179, 12.003], [5.325, 5.1, 9.444], [4.702, 9.569, 9.179], [4.401, 2.557, 10.281], [6.519, 2.588, 12.705], [0.028, 6.51, 5.352], [8.731, 10.133, 12.322], [10.154, 7.907, 7.506], [0.224, 7.025, 10.858], [5.563, 3.87, 5.079], [4.366, 4.037, 7.378], [1.49, 2.0, 11.772], [4.326, 9.26, 6.132], [7.028, 4.199, 5.781], [8.768, 5.439, 8.843], [9.948, 7.741, 12.083], [3.38, 8.829, 8.497], [7.637, 2.713, 5.989], [5.998, 8.59, 9.287], [5.6, 1.316, 12.24], [1.472, 2.885, 6.049], [3.668, 4.818, 11.37], [7.514, 8.017, 11.236], [7.512, 8.11, 9.621], [0.607, 7.782, 6.183], [2.066, 4.762, 11.205], [0.201, 0.11, 6.304], [8.567, 8.539, 12.348], [5.707, 7.304, 19.88], [0.13, 1.37, 12.38], [8.07, 2.148, 12.835], [7.27, 1.659, 18.663], [1.792, 2.91, 7.641], [9.182, 0.542, 5.992], [4.922, 4.083, 10.655], [8.598, 2.402, 9.097], [9.522, 5.233, 7.402], [6.169, 3.809, 11.676], [1.434, 1.814, 10.15], [10.381, 8.952, 8.738], [7.81, 1.194, 6.489], [5.103, 0.162, 6.525], [3.623, 8.076, 7.071], [10.085, 2.695, 8.581], [8.707, 1.576, 10.475], [5.194, 0.178, 8.133], [0.514, 9.245, 5.468], [6.644, 5.122, 7.076], [0.252, 3.848, 5.576], [9.777, 5.136, 5.815], [4.285, 1.253, 11.286], [1.495, 3.58, 12.166], [8.309, 4.967, 5.093], [7.189, 1.813, 21.998], [5.442, 8.458, 24.096], [5.444, 5.739, 23.912], [1.946, 6.994, 25.494], [1.945, 5.74, 23.912], [9.987, 8.931, 15.744], [8.944, 6.072, 21.753], [5.44, 1.738, 25.485], [7.26, 9.827, 22.23], [3.69, 0.445, 25.85], [3.655, 9.87, 22.236], [7.191, 9.576, 24.382], [0.193, 4.331, 24.4], [1.94, 3.213, 24.103], [3.604, 8.721, 20.474], [7.189, 2.886, 25.919], [8.939, 1.738, 25.488], [8.942, 3.217, 24.107], [0.347, 3.416, 18.486], [3.592, 3.37, 20.617], [4.705, 5.959, 17.412], [7.191, 8.14, 25.916], [1.936, 0.49, 23.899], [8.946, 5.744, 23.918], [8.939, 0.491, 23.899], [1.944, 8.46, 24.096], [0.181, 7.146, 22.033], [0.19, 2.885, 25.921], [5.44, 0.487, 23.898], [8.828, 4.207, 16.895], [3.692, 4.328, 24.392], [1.939, 0.752, 21.814], [0.066, 4.634, 22.266], [5.444, 6.041, 21.813], [3.694, 8.142, 25.914], [1.973, 6.098, 21.792], [7.243, 3.183, 20.433], [0.256, 3.355, 20.694], [5.439, 9.841, 20.376], [3.75, 4.631, 22.285], [5.443, 6.992, 25.495], [7.506, 6.588, 17.971], [7.163, 7.174, 21.962], [3.649, 1.896, 22.07], [7.189, 0.444, 25.855], [3.696, 5.697, 25.867], [1.899, 2.158, 20.274], [9.037, 2.279, 20.367], [0.23, 1.886, 22.144], [3.693, 9.577, 24.378], [7.172, 4.594, 21.989], [6.811, 5.971, 15.457], [7.193, 5.697, 25.872], [3.81, 7.206, 21.883], [8.943, 8.463, 24.104], [0.201, 9.834, 22.226], [8.981, 0.774, 21.817], [5.443, 3.212, 24.1], [0.2, 5.698, 25.875], [1.939, 1.738, 25.487], [1.91, 4.672, 20.44], [5.405, 0.79, 21.792], [7.293, 8.737, 20.503], [1.954, 9.937, 20.291], [0.194, 9.578, 24.38], [0.188, 0.444, 25.855], [8.945, 6.995, 25.5], [0.215, 8.614, 20.546], [7.192, 4.331, 24.397], [6.91, 0.831, 15.994], [3.69, 2.886, 25.916], [0.197, 8.141, 25.914], [3.831, 1.478, 14.945], [0.3, 8.803, 18.342], [9.129, 4.803, 20.034], [4.849, 8.763, 15.785], [8.961, 5.361, 18.117], [8.101, 5.262, 13.15], [4.922, 4.998, 20.109], [3.853, 9.598, 16.856], [1.735, 2.686, 17.722], [1.931, 7.461, 20.267], [4.654, 0.636, 17.229], [5.614, 6.404, 13.039], [7.079, 6.399, 13.858], [5.376, 2.358, 20.354], [5.863, 5.871, 18.61], [3.757, 8.696, 18.37], [8.989, 9.983, 20.269], [8.963, 7.473, 20.225], [6.107, 2.951, 14.228], [5.014, 3.301, 16.663], [7.725, 0.442, 17.559], [3.202, 3.3, 18.394], [0.393, 9.741, 16.9], [7.92, 8.067, 13.77], [1.615, 0.943, 17.694], [5.295, 2.011, 15.635], [6.854, 4.31, 18.71], [10.358, 6.222, 17.743], [7.269, 9.402, 18.246], [9.546, 0.59, 17.269], [4.297, 10.316, 10.539], [2.101, 9.518, 16.13], [1.673, 3.175, 16.132]]}, "structure_after_r2SCAN": {"cell_angstrom": [10.5, 10.5, 31.0], "elements": "Si O O Si O O O O O O O O O O Si O O O O Si O Si O Si O O O Si O O Si O Si Si O O O O O Si O O Si Si Si Si Si O O O O O O Si Si O O O Si Si Si Si O O O O O O Si Si O O O O O Hf O O Hf Hf O O O Hf Hf O Hf O Hf O O Hf O O O O O O O O O O Hf Hf O Hf O Hf Hf Hf O O Hf O O O O O O O O Hf O O O O O O Hf O O Hf O Hf Hf O Hf O Hf Hf Hf O O O O O O O Mo O O Mo Tc O O O Tc O Mo O O O O O Mo O Mo O O Mo O O O O O O O", "tags": "011000001100101101111111010100100110011011101011111001101100001100000110122221121212221222111222221221211121111121112211121121211222111122212122111111111111111111111111111111111", "positions_angstrom": [[5.218, 5.362, 7.844], [1.402, 6.23, 11.528], [8.063, 4.002, 9.226], [4.324, 3.213, 5.955], [1.137, 1.319, 5.771], [6.629, 0.207, 5.973], [0.399, 10.289, 7.925], [4.559, 6.758, 7.285], [1.514, 4.37, 9.701], [2.807, 1.29, 12.177], [2.836, 3.386, 5.313], [2.194, 7.564, 6.501], [0.745, 8.278, 9.914], [7.838, 1.337, 8.091], [1.069, 2.954, 9.042], [9.787, 6.004, 9.991], [4.456, 1.588, 6.084], [8.803, 9.074, 9.277], [7.658, 6.686, 8.862], [8.945, 1.236, 12.026], [5.316, 5.086, 9.445], [4.689, 9.588, 9.191], [4.344, 2.575, 10.329], [6.398, 2.653, 12.808], [0.028, 6.51, 5.352], [8.644, 10.168, 12.261], [10.154, 7.907, 7.506], [0.185, 7.049, 10.867], [5.563, 3.87, 5.079], [4.366, 4.037, 7.378], [1.408, 2.008, 11.777], [4.326, 9.26, 6.132], [7.028, 4.199, 5.781], [8.748, 5.464, 8.829], [9.903, 7.78, 12.083], [3.38, 8.829, 8.497], [7.637, 2.713, 5.989], [5.984, 8.611, 9.3], [5.463, 1.387, 12.363], [1.472, 2.885, 6.049], [3.614, 4.866, 11.344], [7.479, 7.99, 11.235], [7.495, 8.119, 9.618], [0.607, 7.782, 6.183], [2.011, 4.776, 11.203], [0.201, 0.11, 6.304], [8.514, 8.571, 12.33], [5.26, 8.639, 20.559], [0.022, 1.433, 12.389], [7.941, 2.158, 12.906], [6.788, 3.038, 19.299], [1.792, 2.91, 7.641], [9.182, 0.542, 5.992], [4.878, 4.103, 10.675], [8.564, 2.43, 9.091], [9.522, 5.233, 7.402], [6.101, 3.857, 11.734], [1.374, 1.825, 10.156], [10.381, 8.952, 8.738], [7.81, 1.194, 6.489], [5.103, 0.162, 6.525], [3.623, 8.076, 7.071], [10.057, 2.688, 8.568], [8.607, 1.673, 10.508], [5.194, 0.178, 8.133], [0.514, 9.245, 5.468], [6.644, 5.122, 7.076], [0.252, 3.848, 5.576], [9.777, 5.136, 5.815], [4.21, 1.271, 11.335], [1.464, 3.588, 12.167], [8.309, 4.967, 5.093], [6.788, 3.148, 22.674], [5.026, 9.789, 24.784], [5.027, 7.07, 24.599], [1.529, 8.324, 26.181], [1.528, 7.071, 24.599], [9.5, 10.39, 16.449], [8.519, 7.392, 22.435], [5.024, 3.069, 26.173], [6.833, 11.164, 22.921], [3.274, 1.776, 26.537], [3.239, 11.197, 22.921], [6.775, 10.907, 25.07], [-0.224, 5.662, 25.087], [1.523, 4.544, 24.791], [3.181, 10.044, 21.167], [6.773, 4.216, 26.607], [8.523, 3.069, 26.175], [8.526, 4.547, 24.794], [0.093, 4.766, 19.112], [3.186, 4.681, 21.301], [4.25, 7.18, 18.085], [6.775, 9.471, 26.603], [1.519, 1.82, 24.586], [8.53, 7.075, 24.605], [8.523, 1.822, 24.586], [1.528, 9.791, 24.783], [-0.254, 8.472, 22.698], [-0.226, 4.216, 26.608], [5.024, 1.818, 24.585], [8.513, 5.642, 17.697], [3.276, 5.659, 25.08], [1.529, 2.078, 22.498], [-0.333, 5.953, 22.936], [5.021, 7.354, 22.497], [3.277, 9.472, 26.602], [1.552, 7.413, 22.468], [6.835, 4.494, 21.098], [-0.137, 4.673, 21.351], [5.019, 11.173, 21.072], [3.329, 5.952, 22.968], [5.027, 8.323, 26.182], [6.989, 7.964, 18.519], [6.735, 8.5, 22.645], [3.243, 3.226, 22.771], [6.773, 1.774, 26.542], [3.279, 7.028, 26.554], [1.507, 3.477, 20.965], [8.635, 3.598, 21.022], [-0.182, 3.224, 22.818], [3.277, 10.907, 25.066], [6.769, 5.921, 22.656], [6.609, 6.654, 15.877], [6.777, 7.028, 26.56], [3.394, 8.528, 22.569], [8.527, 9.794, 24.792], [-0.208, 11.165, 22.911], [8.576, 2.112, 22.506], [5.026, 4.543, 24.788], [-0.216, 7.028, 26.563], [1.523, 3.069, 26.174], [1.514, 5.996, 21.102], [4.995, 2.121, 22.488], [6.861, 10.07, 21.2], [1.539, 11.258, 20.974], [-0.222, 10.909, 25.068], [-0.229, 1.774, 26.543], [8.529, 8.326, 26.188], [-0.207, 9.937, 21.226], [6.776, 5.661, 25.085], [6.537, 1.965, 16.669], [3.274, 4.217, 26.603], [-0.219, 9.472, 26.601], [3.488, 2.133, 15.065], [-0.132, 10.24, 19.041], [8.771, 6.143, 20.706], [4.377, 9.773, 16.436], [8.519, 6.844, 18.867], [7.887, 5.309, 13.841], [4.489, 6.326, 20.782], [3.418, 10.723, 17.437], [1.424, 4.128, 18.218], [1.511, 8.78, 20.953], [4.168, 1.83, 17.55], [5.504, 6.567, 13.377], [6.943, 6.648, 14.235], [4.968, 3.68, 21.047], [5.421, 7.233, 19.274], [3.382, 10.028, 19.057], [8.571, 11.292, 20.985], [8.512, 8.766, 20.867], [5.967, 3.129, 14.295], [4.459, 4.342, 16.353], [7.311, 1.778, 18.265], [2.914, 4.512, 19.008], [-0.028, 11.153, 17.585], [7.901, 8.177, 13.795], [1.181, 2.405, 17.977], [4.863, 2.811, 15.793], [6.469, 5.72, 19.445], [9.919, 7.711, 18.521], [6.868, 10.755, 19.003], [9.126, 1.993, 18.035], [4.292, 10.354, 10.549], [1.649, 10.698, 16.826], [1.41, 4.853, 16.727]]}, "run_times": ["melt and quench of 2 cells with the learned potential PET-MAD, 64 runs (177 atoms): 2,484 to 8,202 s each on 4 vCPUs (AMD EPYC, Intel Xeon).", "r²SCAN relaxation, 128 runs (177 atoms): 149 to 1,150 s each on 16 vCPUs (AMD EPYC, Intel Xeon).", "HSE06 single point, 4 runs (177 atoms): 838 to 1,922 s each on 16 vCPUs (AMD EPYC, Intel Xeon)."]}